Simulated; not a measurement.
{"formula": "ZnNiPdO4", "space_group": "Imma", "property": "Bader charges", "method": {"name": "r²SCAN+U (U = 2.4 eV on Ni), with Bader's analysis of the density", "program": "our DFT code", "known_error": "In our tests on over 100 crystals, our DFT code's and VASP's mean charges of an element differed by 0.01 e in the median, and by about 0.3 e at most, in perchlorates, where our DFT code's match a calculation with all the electrons."}, "notes": ["Sites are numbered by element in the order of the structure's list, and are given only where an element's atoms differ by 0.05 e or more.", "A Bader charge is not an oxidation state: in a salt it's usually smaller, and in an alloy it also counts how the atoms share the space.", "Our own script averages the atoms' charges, and gives any maximum of the density on a bond between two like atoms of a non-metal or metalloid to those atoms.", "The remaining notes are on the crystal's structure and ground state.", "In our tests on oxides of divalent Mn or Ni, the gap in r²SCAN with a U was mostly too narrow, by up to 1.8 eV.", "r²SCAN+U can choose the wrong magnetic order, or give one to a crystal that really has none."], "structure": {"cell": {"a": 5.866, "b": 6.037, "c": 8.52}, "sites": [["Zn", "4e", 0, 0.25, 0.6442], ["Ni", "4c", 0.25, 0.25, 0.25], ["Pd", "4a", 0, 0, 0], ["O", "8h", 0, 0.0194, 0.2348], ["O", "8i", 0.2287, 0.25, 0.0036]], "relaxed_in": "r²SCAN+U (U = 2.4 eV on Ni)", "starting_structure": "a calculated one from the Alexandria database"}, "values": {"mean_charges_e": {"Zn": 1.34, "Ni": 1.33, "Pd": 1.49, "O": -1.04}, "charges_of_unlike_sites_e": {"O1": -1.1, "O2": -0.98}, "mean_basin_volumes_Å3": {"Zn": 11.0, "Ni": 8.5, "Pd": 10.8, "O": 11.3}}, "ground_state": {"method": "r²SCAN+U", "program": "our DFT code", "energy_above_hull_meV_per_atom": 0, "magnetic_order": "antiferromagnetic"}, "run_times": {"this_property": ["Our DFT code, r²SCAN+U single point with Bader charges (28 atoms, 288 k-points, spin-polarised): 94 s on 16 vCPUs (AMD EPYC)."]}}